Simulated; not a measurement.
{"formula": "La3ZnGe3", "space_group": "Imm2", "property": "orbital make-up of the electronic states", "method": {"name": "r²SCAN, with Löwdin's projections of the states", "program": "our DFT code", "known_error": "In our tests on 61 crystals, our DFT code and VASP agreed within 0.05 eV on a centre and 1 point on a share nine times in ten, but another choice of orbitals often changes a share by 10 to 60% of itself, and typically moves a centre by 0.1 eV, or by 0.3 for an early metal's d and 0.7 for a metal's p."}, "notes": ["Our DFT code projects the states on free atoms' orbitals, made orthogonal by Löwdin's method, and our own script averages over energy, so counts and shares are approximate.", "A shell's centre is the mean energy of the middle 80% of its filled states, over all its element's atoms, and its marks are the means around their 10% and 90% points. Its count includes its share of the bonds, so a formally empty shell has one too.", "In our tests against measurement (in arXiv:1505.05245 and arXiv:2007.11150), r²SCAN put the d states of Zn and Cd 1.6 to 3.2 eV too high.", "Energies are from the Fermi level, and states are counted down to −12 eV, or −17 for La 5d, Zn 3d, Ge 4s and Ge 4p. A shell may have gaps between its marks, so its centre is a mean and needn't be a level. Weight in a distant band can pull a mark far out, and the centre too.", "Densities of states are of both spins, and are converged to about 5%, except beside narrow peaks and in dips. Those at the Fermi level are averaged over about 0.1 eV, so beside a steep edge they take in its tail.", "The rest of the states lies in shells that aren't named, such as most elements' outer s, or in no orbital, as between the atoms. Most metals' empty p shells aren't projected on, so their neighbours' counts and shares take in part of that weight.", "The d shell of La is wide enough to take in part of the neighbours' states, so its weight in the filled states and at the Fermi level can be too high.", "The f shell of La is empty in the free atom, so its count is mixed in from other states, and its weight in the filled states and at the Fermi level depends much on the projection.", "The remaining notes are on the crystal's structure and ground state.", "r²SCAN can give a metal moments that are too large, or that the real one lacks, and can choose the wrong order."], "caution": "The crystal's structure or ground state is in some doubt; see the notes after the results.", "structure": {"cell": {"a": 4.167, "b": 4.506, "c": 18.975}, "sites": [["La", "2a", 0, 0, 0], ["La", "2a", 0, 0, 0.3697], ["La", "2b", 0, 0.5, 0.6814], ["Zn", "2b", 0, 0.5, 0.2518], ["Ge", "2a", 0, 0, 0.5414], ["Ge", "2a", 0, 0, 0.8228], ["Ge", "2b", 0, 0.5, 0.1232]], "relaxed_in": "r²SCAN", "starting_structure": "a calculated one from the Alexandria database"}, "values": {"filled_shells": {"La 5d": {"electrons_per_atom": 2.2, "centre_eV": -1.84, "lower_mark_eV": -6.7, "upper_mark_eV": -0.3}, "La 4f": {"electrons_per_atom": 0.1, "centre_eV": -1.61, "lower_mark_eV": -5.3, "upper_mark_eV": -0.2}, "Zn 3d": {"electrons_per_atom": 9.9, "centre_eV": -7.52, "lower_mark_eV": -8.0, "upper_mark_eV": -7.2}, "Ge 4s": {"electrons_per_atom": 1.4, "centre_eV": -8.59, "lower_mark_eV": -10.5, "upper_mark_eV": -5.1}, "Ge 4p": {"electrons_per_atom": 3.0, "centre_eV": -2.49, "lower_mark_eV": -5.7, "upper_mark_eV": -1.1}}, "states_at_the_fermi_level_per_eV_per_atom": 0.44, "mean_states_per_eV_per_atom_in_ranges_from_the_fermi_level": {"−1.5 to 0 eV": 0.57, "−0.3 to 0 eV": 0.53, "0 to 0.3 eV": 0.52, "0 to 1.5 eV": 0.67}, "shares_at_the_fermi_level_percent": {"La 5d": 69, "Ge 4p": 11, "La 4f": 6, "Ge 4s": 2, "the rest": 11}, "states_at_the_fermi_level_per_eV_per_atom_of_its_element": {"La 5d": 0.71, "La 4f": 0.062, "Zn 3d": 0.01, "Ge 4s": 0.024, "Ge 4p": 0.11}}, "ground_state": {"method": "r²SCAN", "program": "our DFT code", "energy_above_hull_meV_per_atom": 37, "magnetic_order": "antiferromagnetic", "kind_of_order_is_decided_in_this_method": false}, "notes_on_the_results": {"notes": ["Within 1.5 eV of the Fermi level the density of states, per eV and atom and averaged over about 0.1 eV, is highest (1.29) at +1.45 eV. Within 1.5 eV of the Fermi level it is lowest (0.25) at −0.85 eV.", "The remaining notes are on the crystal's structure and ground state.", "The magnetic order is undecided, since the lowest states are too close to rank with confidence."]}, "run_times": {"this_property": ["Our DFT code, r²SCAN single point with density of states (14 atoms, 216 k-points, 960-point k-mesh for the density of states, spin-polarised): 2.8 min on 16 vCPUs (AMD EPYC)."]}}